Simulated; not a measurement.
{"formula": "CuFeRh4Se8", "space_group": "F-43m", "property": "magnetic ground state among collinear orders", "method": {"name": "r²SCAN", "program": "dft", "known_error": "On insulators without a U in our tests, it told rightly whether a magnet has a net moment or is an antiferromagnet in 124 of 135, missed measured ordered moments by 0.4 μB on average, and gave an order to 9 of 22 that really have none. Its competing phases and elements may have used any of our builds. Put on one zero, their energies agreed within 0.13 meV per atom in nine of ten, but about one magnetic run in fifty ended in another state."}, "notes": ["The moments are spins alone, and a site's is that within a sphere whose radius is about 0.4 of its atom's shortest bond.", "A label such as Se1 counts that element's sites, in the structure's order.", "r²SCAN's large moments can open a gap in a chalcogenide or pnictide of Fe, Co or Ni that is really a metal, as FeSe is, though a real gap may also be over twice as wide."], "caution": "Some of these results are doubtful; see the notes after them.", "values": {"magnetic_order": "antiferromagnetic", "kind_of_order_is_decided_in_this_method": true, "net_moment_μB_per_formula_unit": 0.0, "site_moments_μB": {"Fe": [3.36, -3.36], "Se1": [0.04, -0.04], "Se2": [0.06, -0.06, 0.02, -0.02]}, "list_of_orders": [{"order": "the ground state's order (spins opposed in half of the Fe–Fe pairs at 7.33 Å)", "energy_meV_per_magnetic_atom": -85}, {"order": "spins opposed in 2/3 of the Fe–Fe pairs at 7.33 Å", "energy_meV_per_magnetic_atom": -20}, {"order": "parallel spins", "energy_meV_per_magnetic_atom": 0}, {"order": "no moments", "energy_meV_per_magnetic_atom": 1569}]}, "structure": {"cell": {"a": 10.351}, "sites": [["Cu", "4a", 0, 0, 0], ["Fe", "4c", 0.25, 0.25, 0.25], ["Rh", "16e", 0.6264, 0.6264, 0.6264], ["Se", "16e", 0.3837, 0.3837, 0.3837], ["Se", "16e", 0.8646, 0.8646, 0.8646]], "relaxed_in": "r²SCAN", "starting_structure": "a calculated one from the Materials Project"}, "ground_state": {"method": "r²SCAN", "program": "dft", "energy_above_hull_meV_per_atom": 0}, "notes_on_the_results": {"notes": ["By their coarse meshes of k-points, the list's energies can be several meV off.", "Spins are opposed in half of the Fe–Fe pairs at 7.32 Å and in all at 10.35 Å. The spins form alternating (111) layers, 6.0 Å apart. With its spins parallel, the net moment is 5.00 μB per formula unit, which counts the spin outside the spheres too.", "This is the lowest state found from four collinear starts. The list's distances and energies, per Fe, are from rougher runs with fewer k-points, on the structure relaxed from parallel spins. With the two compared states relaxed and with the full k-points, this state lies 88 meV per Fe below parallel spins. In the list, the state at +1569 is a metal."]}}